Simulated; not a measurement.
{"formula": "Ce4HfO10", "space_group": "R-3m", "property": "refractive index and optical absorption", "method": {"name": "r²SCAN by independent particles, moved to HSE06's gap, without excitons, local fields, phonons or spin–orbit coupling", "program": "dft", "known_error": "In our tests on 54 crystals with direct gaps over 1.2 eV, it missed the refractive index measured below the gap by 3% on average, while Abbe numbers were about a quarter too high, and absorption near the edge was often only half the measured."}, "notes": ["r²SCAN misplaces the f levels of Ce, so the transitions from or to them are unreliable.", "The onsets share the error of HSE06's gap. In our three tests on gaps that end in an empty f level, HSE06 without spin–orbit coupling lay 0 to 1.1 eV above the measured optical gap.", "Coordinates of k are in the reciprocal axes of the conventional cell.", "The remaining notes are on the crystal's structure and ground state.", "The gap in r²SCAN is typically 20 to 30% too narrow, by our tests."], "caution": "Some of these results are doubtful; see the notes after them.", "structure": {"cell": {"a": 3.801, "c": 46.272}, "sites": [["Ce", "6c", 0, 0, 0.201], ["Ce", "6c", 0, 0, 0.3968], ["Hf", "3a", 0, 0, 0], ["O", "6c", 0, 0, 0.0458], ["O", "6c", 0, 0, 0.1496], ["O", "6c", 0, 0, 0.2527], ["O", "6c", 0, 0, 0.3467], ["O", "6c", 0, 0, 0.4484]], "relaxed_in": "r²SCAN", "starting_structure": "a calculated one from the Alexandria database"}, "values": {"refractive_index_at_long_wavelengths": 2.36, "electronic_permittivity": 5.59, "refractive_index_at_589_nm": 2.49, "refractive_index_at_589_nm_by_polarisation": {"across c": 2.48, "along c": 2.51}, "birefringence_at_long_wavelengths": 0.02, "birefringence_at_589_nm": 0.031, "abbe_number": 14, "onset_of_direct_absorption_at_1_per_μm_eV": 3.47, "onset_above_band_gap_eV": 0.33, "onset_of_direct_absorption_at_10_per_μm_eV": 3.79, "direct_absorption_at_589_nm_per_μm": 0, "efficiency_of_an_ideal_solar_cell_0.5_μm_thick_by_direct_absorption_percent": 1.8}, "ground_state": {"method": "r²SCAN", "program": "dft", "energy_above_hull_meV_per_atom": 38, "magnetic_order": "none"}, "notes_on_the_results": {"notes": ["Every transition is moved up by 1.31 eV, which makes the least direct gap 3.21 eV, as in HSE06. The band gap in HSE06 is 3.15 eV, and without phonons nothing is absorbed between the two.", "The transition across r²SCAN's least direct gap, at a point near k = (0.33, 0.33, 0), is weak: its Kane energy 2|p|²/m is 0.02 eV, as a mean over polarisations (0.00 across c and 0.06 along c). That is summed over the 3 transitions within about 0.03 eV of the lowest. No transition at that point up to 3.0 eV higher has a mean Kane energy of 1 eV.", "Some polarisation reaches 1 per μm at 3.24 eV, and at 3.54 eV all of them do, a spread of 0.30 eV. By axis, it is first reached at 3.54 eV across c and 3.24 eV along c. In between, the strongest absorption falls back to 1.1 per μm, at 3.44 eV.", "Up to 10 eV, the mean ε₂, smoothed by 0.1 eV, has peaks of 9.1 at 4.2 eV and 3.9 at 7.4 eV.", "Sunlight (AM1.5G) offers 1.2 mA/cm² above the band gap of 3.15 eV, of which a film 500 nm thick on a mirror, with no reflection at its front, absorbs 0.7 by direct transitions. With only the radiative loss of a perfect absorber with that gap, a film's efficiency would be 1.8%.", "Spin–orbit coupling, which is left out, narrows the least direct gap by 0.07 eV, and may move the onsets by as much."]}, "run_times": {"this_property": ["HSE06 single point with band energies (15 atoms, 64 k-points, bands at 4 k-points): 53 s on 16 vCPUs (AMD EPYC).", "r²SCAN single point with independent-particle optics (15 atoms, 121 k-points, 163 bands, k·p interpolation between the k-points): 1.7 min on 4 vCPUs (Intel Xeon).", "r²SCAN single point with independent-particle optics (15 atoms, 121 k-points, 1 k-point for the optics, 75 empty bands): 38 s on 4 vCPUs (Intel Xeon).", "Together these used 23 vCPU-minutes."]}}